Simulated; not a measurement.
{"formula": "Na4MnSn3S8", "space_group": "R-3m", "property": "Mössbauer parameters", "of": {"nucleus": "119Sn"}, "method": {"name": "r²SCAN", "program": "dft", "known_error": "In our tests its isomer shifts missed 27 measured ones by 0.12 mm/s on average, and its splittings were typically a quarter off, and too large for tin(II)."}, "notes": ["The parameters are for atoms at rest. Velocities are for the γ ray of 23.87 keV. The splitting has the sign of eQVzz, for the excited level's tabulated quadrupole moment Q of −132 mb (Stone, IAEA, INDC(NDS)-0833, 2021).", "The hyperfine field rests on the calculated magnetic order, leaves out its orbital and dipolar parts, and isn't given as a value. At Sb in Pd₂MnSb it was 15% too large (Phys. Rev. C 13, OSTI 7362589).", "The isomer shift is against CaSnO₃ or SnO₂, from the density at the nucleus by a straight line that is fitted to the measured shifts of 27 sites. How well it ranks similar crystals hasn't been tested.", "Spin–orbit coupling is left out, which can move the gradients at and beside Sn. In our tests it moved some heavy elements' by next to nothing, and Bi's in Bi₂Se₃ by over half.", "The gradients are those of the magnetic state, whose order, uneven filling of the orbitals or slight distortion can give a site a gradient or an asymmetry that the structure's symmetry forbids.", "The remaining notes are on the crystal's structure and ground state.", "Without a U, r²SCAN can turn an insulating sulfide or selenide with moments into a metal, as r²SCAN did GaV₄S₈ in our tests, though most such metals had no gap in HSE06 either.", "r²SCAN can give a metal moments that are too large, or that the real one lacks, and can choose the wrong order."], "caution": "The crystal's structure or ground state is in some doubt; see the notes after the results.", "values": {"sites": {"Sn": {"isomer_shift_mm_per_s": 2.2, "quadrupole_splitting_mm_per_s": -0.35, "Vzz_1e21_V_per_m2": 4.17, "asymmetry": 0.21, "Vzz_axis": "towards a neighbouring S", "contact_hyperfine_field_T": null}}}, "structure": {"cell": {"a": 7.638, "c": 19.994}, "sites": [["Na", "3a", 0, 0, 0], ["Na", "9e", 0.5, 0, 0], ["Mn", "3b", 0, 0, 0.5], ["Sn", "9d", 0.5, 0, 0.5], ["S", "6c", 0, 0, 0.2435], ["S", "18h", 0.1642, 0.8358, 0.5726]], "relaxed_in": "r²SCAN", "starting_structure": "a calculated one from the Alexandria database"}, "ground_state": {"method": "r²SCAN", "program": "dft", "energy_above_hull_meV_per_atom": 50, "magnetic_order": "antiferromagnetic", "kind_of_order_is_decided_in_this_method": false}, "notes_on_the_results": {"notes": ["At Sn the calculation gives a contact hyperfine field of size 72.9 T.", "By Löwdin's projections, Sn's valence shell holds 1.44 s and 1.86 p electrons, of which the p orbital along the axis of Vzz holds 0.60 electrons, and the two across it 0.63 each on average. These counts move charge from anions to cations, so they compare only between sites with like neighbours, and to about 0.03 electron. In our tests an imbalance of under 0.2 electron followed the gradient poorly. In a few test crystals an s electron was worth about +3.6 mm/s of shift, and a p electron −0.4.", "The remaining notes are on the crystal's structure and ground state.", "The magnetic order is undecided, since the lowest states are too close to rank with confidence."]}, "run_times": {"this_property": ["r²SCAN single point with electric field gradients, 2 runs (32 atoms, spin-polarised): 49 s (108 k-points) and 71 s (196 k-points) on 16 vCPUs (Intel Xeon).", "r²SCAN single point (32 atoms, 392 k-points, spin-polarised): 2.4 min on 16 vCPUs (Intel Xeon).", "Together these used 70 vCPU-minutes."]}}